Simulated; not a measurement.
{"subject": "A step of wet etching: the Si–Si bond of Si(OH)₃–SiH(SiH₃)₂, attacked in water by F⁻, with 3 further water molecules", "context": "The cluster is a free molecule that stands for one site of silicon, with no lattice to hold it. The etchant is met in ammonium fluoride and buffered HF. Clusters and etchants are crossed systematically, so this needn't be a workable etch, and one step's rate isn't a film's etch rate.", "cluster_smiles": "O[Si:1](O)(O)[SiH:2]([SiH3])[SiH3]", "etchant_smiles": "[F-:3]", "numbered_atoms": "1 is the centre, 2 leaves it, and 3 or an atom like it attacks. Protons on N, O, S and halogens are free to move, so the names are of the starting forms.", "total_charge": -1, "method": {"search": "A learned potential (OrbMol-v2), with a correction for the solvent that we fitted to DFT, searched at random for the complexes, intermediates and saddles, with protons passing directly or by way of the other molecules. It kept only paths on which the named etchant breaks the named bond, though a water may bind the centre too, and which leave the cluster's other bonds whole. So an attack by another of the molecules, on another bond or on a capping group may be faster. Most of that search ran on a quicker network that we taught to copy the potential, which then refined the lowest. All structures are closed shells, so no path by way of radicals, or of the solid's own electrons and holes, was searched.", "structures_and_vibrations": "B3LYP-D4 in PySCF, in a C-PCM continuum of water with SMD's radii (but at least 2 Å for metals), then converged the lowest candidates, followed each saddle downhill to both its ends by relaxations in short steps, and gave the vibrations, by differences of its forces. Its basis is def2-SVP on H to F, and def2-TZVP on heavier atoms without the main groups' f functions, with diffuse functions on N, chalcogens and halogens. Every structure, vibration and energy here is from DFT or beyond. ", "energies": "Final energies are single points by PySCF, in the def2-TZVPD basis with density fitting, in SMD's continuum of water at 25 °C, with SMD18's radii for Br and I and at least 2 Å for each metal. Elements past Kr have def2's scalar-relativistic core potentials, and there is no other relativity, no spin–orbit coupling and no counterpoise correction. The second continuum is C-PCM, with 1.2 times the van der Waals radii (1.32 Å for H, and at least 2.4 Å for metals) and no surface tensions. The values in a vacuum are on the same structures. There most ions with two or more negative charges don't bind their last electrons, which only the basis holds in. CCSD(T) is a composite estimate of its basis limit in a vacuum, with ωB97M-V's solvation energy added: Hartree–Fock in quadruple zeta, MP2's correlation extrapolated from triple and quadruple zeta (both by PySCF), and Psi4's DLPNO-CCSD(T) less its local MP2 in triple zeta, with its normal cut-offs, but for a tight one on pairs and looser ones on triples. The bases are jun-cc-pV(n+d)Z for H, B to F and Al to Cl, cc-pwCVnZ for the d block, and aug-cc-pwCVnZ less its highest diffuse shell for the heavier p block, with core potentials from Cu on. The d block's outer cores and the heavier p block's d shells are correlated, and other cores are frozen. On 14 small reactions of ours, the local approximation was 0.014 eV (0.6% of their mean size) from canonical CCSD(T) on average, and at most 0.04 eV (3%), and bound every complex a little too weakly.", "charges_and_bond_orders": "Charges, Wiberg's bond orders (both in intrinsic atomic orbitals) and frontier levels are ωB97M-V's in SMD. Atoms are numbered by their lines in that point's own structure, and angles are in degrees.", "free_energies": "A free energy adds to each method's energy the zero-point and thermal terms of a rigid rotor and harmonic oscillator, with Grimme's free-rotor entropy for soft modes, at 1 mol/L. Each state is the lowest arrangement that was found for it, with no symmetry number or entropy of conformers, so values are for one bond. Changes of conformer and of hydrogen bonds, the moves of protons away from an intermediate's centre or within the reactants' and products' complexes, and a metal's uptake of water are all taken to be fast.", "barriers_and_rates": "The barrier is the largest rise in free energy along the path, from the separate reactants, their complex, or any intermediate that is reached before that rise's top. B3LYP-D4, with estimated thermal terms, judges which minima off the path are so reached. But where such a minimum seemed deep enough to raise the barrier, and its way in lay within about 30 kJ/mol of that top, ωB97M-V at 25 °C settles it for all methods. Every method's barrier is along the path that is lowest by ωB97M-V, which needn't be its own lowest. Rates are Eyring's, with no tunnelling or recrossing. The continuum is that of pure water at 25 °C at every temperature, which is a rough stand-in for a hot or concentrated bath, and its own entropy is counted in the energy. Bringing molecules together costs a gas's entropy here, so a barrier from the separate reactants probably grows too fast with temperature, by roughly 15 kJ/mol in 100 K, and these rates give no reliable activation energy."}, "known_errors": "These calculations missed their check against measurements, in every method. On 31 measured rates of molecules in water, ωB97M-V's barriers are 13 kJ/mol (17%) off on average, which is over a hundredfold in rate. It orders 49 of 53 clearly different pairs of molecules' rates rightly, but its differences are about as far off as the measured ones are large. Against 19 etch rates of Si, Ge and their compounds, each taken as one site's barrier, it's 27 kJ/mol (30%) off, and orders only 16 of 21 clear pairs rightly, so it doesn't predict selectivities. Its 22 activation energies are 30 kJ/mol (51%) too low on average. No molecule tested an oxidation, fluoride's attack on Si, or any bond of Si or Ge but Si–O, and nothing tested HfO₂, ZrO₂, a low-k film or any III–V compound but AlN. For Si–Si and Si–H bonds, ωB97M-V's barriers are 4 kJ/mol (5%) off on average against five etch rates of silicon, in baths with no oxidant. In our own tests, three new searches in place of the one, with an earlier and less thorough way of following them up, moved 102 barriers by 4 kJ/mol (6%) on average, 13 of them by over 10, and by at most 26. Converging and vibrating the structures again in a triple-zeta basis on every atom moved 21 smaller cases' barriers by 1.2 kJ/mol (1.4%) on average, and by at most 4. The forces leave out the grid's response. Adding it, on a finer grid, moved 34 structures' free energies by 0.3 kJ/mol on average (0.4% of a typical barrier), and by at most 3.", "separate_reactants": {"about": "The zero of every level is the cluster alone at 1 mol/L, and the etchant together with its waters at 1 mol/L, each in the continuum.", "cluster": {"centre": "Si2", "centre's_charge": 1.58, "centre's_neighbours": [{"atoms": "Si2–Si5", "group": "SiH(Si)(Si), which leaves", "length_ang": 2.336, "bond_order": 0.88, "charge": -0.1}, {"atoms": "Si2–O1", "group": "OH", "length_ang": 1.648, "bond_order": 0.77, "charge": -0.91, "hydrogen_bonds_accepted": 0, "angle_from_the_leaving_atom": 106}, {"atoms": "Si2–O3", "group": "OH", "length_ang": 1.649, "bond_order": 0.74, "charge": -0.91, "hydrogen_bonds_accepted": 0, "angle_from_the_leaving_atom": 112}, {"atoms": "Si2–O4", "group": "OH", "length_ang": 1.648, "bond_order": 0.74, "charge": -0.91, "hydrogen_bonds_accepted": 0, "angle_from_the_leaving_atom": 114}], "highest_filled_eV": -9.696, "lowest_empty_eV": 0.729, "imaginary_modes_counted_as_real_per_cm": ["27i"]}, "etchant_with_its_waters": {"molecules": "F⁻ + 3 H₂O", "highest_filled_eV": -11.043, "imaginary_modes_counted_as_real_per_cm": ["44i"]}}, "mechanism": "associative: the centre takes a new group, and the bond breaks afterwards", "lowest_path_found": [{"point": "the reactants' complex", "molecules": "Si₄H₁₀O₃ + F⁻ + 3 H₂O", "free_energy_at_25_C_kJ_per_mol": {"ωB97M-V": 14.4, "PBE0-D3(BJ)": 8.8, "r²SCAN-D4": 4.3, "LC-ωPBE-D3(BJ)": 17.9, "ωB97M-V in C-PCM": 5.4}, "energy_without_thermal_terms_by_ωB97M-V_kJ_per_mol": -61.1, "centre": "Si2", "centre's_charge": 1.54, "centre's_neighbours": [{"atoms": "Si2–Si5", "group": "SiH(Si)(Si), which leaves", "length_ang": 2.336, "bond_order": 0.9, "charge": -0.07}, {"atoms": "Si2–O1", "group": "OH", "length_ang": 1.646, "bond_order": 0.77, "charge": -0.95, "hydrogen_bonds_accepted": 0, "angle_from_the_leaving_atom": 109}, {"atoms": "Si2–O3", "group": "OH", "length_ang": 1.646, "bond_order": 0.76, "charge": -0.95, "hydrogen_bonds_accepted": 0, "angle_from_the_leaving_atom": 107}, {"atoms": "Si2–O4", "group": "OH", "length_ang": 1.646, "bond_order": 0.77, "charge": -0.95, "hydrogen_bonds_accepted": 0, "angle_from_the_leaving_atom": 109}]}, {"point": "saddle 1", "what": "Between the two ends of its descents, Si2–F8 forms.", "unstable_mode_per_cm": "133i", "that_mode_mostly_changes": ["Si2–F8"], "free_energy_at_25_C_kJ_per_mol": {"ωB97M-V": 37.4, "PBE0-D3(BJ)": 44.3, "r²SCAN-D4": 35.2, "LC-ωPBE-D3(BJ)": 47.8, "ωB97M-V in C-PCM": 35.0}, "energy_without_thermal_terms_by_ωB97M-V_kJ_per_mol": -44.1, "centre": "Si2", "centre's_charge": 1.57, "centre's_neighbours": [{"atoms": "Si2–Si5", "group": "SiH(Si)(Si), which leaves", "length_ang": 2.334, "bond_order": 0.85, "charge": -0.09}, {"atoms": "Si2–O1", "group": "OH", "length_ang": 1.683, "bond_order": 0.68, "charge": -0.96, "hydrogen_bonds_accepted": 0, "angle_from_the_leaving_atom": 104}, {"atoms": "Si2–O3", "group": "OH", "length_ang": 1.676, "bond_order": 0.69, "charge": -0.89, "hydrogen_bonds_accepted": 1, "angle_from_the_leaving_atom": 115}, {"atoms": "Si2–O4", "group": "OH", "length_ang": 1.666, "bond_order": 0.73, "charge": -0.92, "hydrogen_bonds_accepted": 0, "angle_from_the_leaving_atom": 120}, {"atoms": "Si2–F8", "group": "F", "length_ang": 2.208, "bond_order": 0.21, "charge": -0.7, "hydrogen_bonds_accepted": 1, "angle_from_the_leaving_atom": 76}]}, {"point": "intermediate 1", "what": "an adduct", "molecules": "Si₄H₁₀O₃F⁻ + 3 H₂O", "free_energy_at_25_C_kJ_per_mol": {"ωB97M-V": 25.5, "PBE0-D3(BJ)": 31.7, "r²SCAN-D4": 23.6, "LC-ωPBE-D3(BJ)": 36.9, "ωB97M-V in C-PCM": 17.7}, "energy_without_thermal_terms_by_ωB97M-V_kJ_per_mol": -55.2, "centre": "Si2", "centre's_charge": 1.6, "centre's_neighbours": [{"atoms": "Si2–Si5", "group": "SiH(Si)(Si), which leaves", "length_ang": 2.358, "bond_order": 0.83, "charge": -0.1}, {"atoms": "Si2–O1", "group": "OH", "length_ang": 1.76, "bond_order": 0.56, "charge": -0.9, "hydrogen_bonds_accepted": 1, "angle_from_the_leaving_atom": 95}, {"atoms": "Si2–O3", "group": "OH", "length_ang": 1.691, "bond_order": 0.68, "charge": -0.88, "hydrogen_bonds_accepted": 1, "angle_from_the_leaving_atom": 120}, {"atoms": "Si2–O4", "group": "OH", "length_ang": 1.696, "bond_order": 0.68, "charge": -0.88, "hydrogen_bonds_accepted": 1, "angle_from_the_leaving_atom": 121}, {"atoms": "Si2–F8", "group": "F", "length_ang": 1.784, "bond_order": 0.43, "charge": -0.67, "hydrogen_bonds_accepted": 0, "angle_from_the_leaving_atom": 86}]}, {"point": "saddle 2", "what": "Between the two ends of its descents, Si2–Si5 breaks.", "unstable_mode_per_cm": "76i", "that_mode_mostly_changes": ["Si2–Si5"], "free_energy_at_25_C_kJ_per_mol": {"ωB97M-V": 31.5, "PBE0-D3(BJ)": 34.5, "r²SCAN-D4": 27.8, "LC-ωPBE-D3(BJ)": 51.3, "ωB97M-V in C-PCM": 25.3}, "energy_without_thermal_terms_by_ωB97M-V_kJ_per_mol": -45.9, "centre": "Si2", "centre's_charge": 1.78, "centre's_neighbours": [{"atoms": "Si2–Si5", "group": "SiH(Si)(Si), which leaves", "length_ang": 2.781, "bond_order": 0.48, "charge": -0.35}, {"atoms": "Si2–O1", "group": "OH", "length_ang": 1.673, "bond_order": 0.71, "charge": -0.91, "hydrogen_bonds_accepted": 0, "angle_from_the_leaving_atom": 86}, {"atoms": "Si2–O3", "group": "OH", "length_ang": 1.651, "bond_order": 0.75, "charge": -0.93, "hydrogen_bonds_accepted": 0, "angle_from_the_leaving_atom": 91}, {"atoms": "Si2–O4", "group": "OH", "length_ang": 1.687, "bond_order": 0.67, "charge": -0.88, "hydrogen_bonds_accepted": 1, "angle_from_the_leaving_atom": 88}, {"atoms": "Si2–F8", "group": "F", "length_ang": 1.679, "bond_order": 0.51, "charge": -0.65, "hydrogen_bonds_accepted": 0, "angle_from_the_leaving_atom": 176}]}, {"point": "intermediate 2", "what": "an intermediate with the bond broken and a new group on the centre", "molecules": "SiH₃O₃F + Si₃H₇⁻ + 3 H₂O", "free_energy_at_25_C_kJ_per_mol": {"ωB97M-V": -2.7, "PBE0-D3(BJ)": 1.3, "r²SCAN-D4": -7.6, "LC-ωPBE-D3(BJ)": 25.6, "ωB97M-V in C-PCM": -9.7}, "energy_without_thermal_terms_by_ωB97M-V_kJ_per_mol": -76.7, "centre": "Si2", "centre's_charge": 1.99, "centre's_neighbours": [{"atoms": "Si2–Si5", "group": "SiH(Si)(Si), which leaves", "length_ang": 4.307, "bond_order": 0, "charge": -0.44}, {"atoms": "Si2–O1", "group": "OH", "length_ang": 1.624, "bond_order": 0.78, "charge": -0.93, "hydrogen_bonds_accepted": 0, "angle_from_the_leaving_atom": 43}, {"atoms": "Si2–O3", "group": "OH", "length_ang": 1.618, "bond_order": 0.79, "charge": -0.94, "hydrogen_bonds_accepted": 0, "angle_from_the_leaving_atom": 72}, {"atoms": "Si2–O4", "group": "OH", "length_ang": 1.626, "bond_order": 0.77, "charge": -0.94, "hydrogen_bonds_accepted": 0, "angle_from_the_leaving_atom": 129}, {"atoms": "Si2–F8", "group": "F", "length_ang": 1.614, "bond_order": 0.61, "charge": -0.6, "hydrogen_bonds_accepted": 0, "angle_from_the_leaving_atom": 123}], "imaginary_modes_counted_as_real_per_cm": ["7i"]}, {"point": "saddle 3", "what": "Between the two ends of its descents, H23 moves from O1 to Si5.", "unstable_mode_per_cm": "1135i", "that_mode_mostly_changes": ["O1–H23", "Si5–H23"], "free_energy_at_25_C_kJ_per_mol": {"ωB97M-V": 14.6, "PBE0-D3(BJ)": 12.3, "r²SCAN-D4": -2.4, "LC-ωPBE-D3(BJ)": 36.3, "ωB97M-V in C-PCM": 7.2}, "energy_without_thermal_terms_by_ωB97M-V_kJ_per_mol": -47.6, "centre": "Si2", "centre's_charge": 1.96, "centre's_neighbours": [{"atoms": "Si2–Si5", "group": "SiH(Si)(Si), which leaves", "length_ang": 4.081, "bond_order": 0, "charge": -0.21}, {"atoms": "Si2–O1", "group": "OH", "length_ang": 1.601, "bond_order": 0.86, "charge": -0.99, "hydrogen_bonds_accepted": 1, "angle_from_the_leaving_atom": 42}, {"atoms": "Si2–O3", "group": "OH", "length_ang": 1.624, "bond_order": 0.78, "charge": -0.95, "hydrogen_bonds_accepted": 0, "angle_from_the_leaving_atom": 106}, {"atoms": "Si2–O4", "group": "OH", "length_ang": 1.641, "bond_order": 0.74, "charge": -0.92, "hydrogen_bonds_accepted": 0, "angle_from_the_leaving_atom": 149}, {"atoms": "Si2–F8", "group": "F", "length_ang": 1.63, "bond_order": 0.59, "charge": -0.6, "hydrogen_bonds_accepted": 0, "angle_from_the_leaving_atom": 73}], "other_changing_bonds": [{"atoms": "O1–H23", "length_ang": 1.255, "bond_order": 0.37}, {"atoms": "Si5–H23", "length_ang": 1.83, "bond_order": 0.55}]}, {"point": "the products' complex", "molecules": "SiH₂O₃F⁻ + Si₃H₈ + 3 H₂O", "free_energy_at_25_C_kJ_per_mol": {"ωB97M-V": -73.9, "PBE0-D3(BJ)": -56.0, "r²SCAN-D4": -73.1, "LC-ωPBE-D3(BJ)": -55.7, "ωB97M-V in C-PCM": -73.6}, "energy_without_thermal_terms_by_ωB97M-V_kJ_per_mol": -142.8, "centre": "Si2", "centre's_charge": 1.92, "centre's_neighbours": [{"atoms": "Si2–Si5", "group": "SiH₂(Si)(Si), which leaves", "length_ang": 4.444, "bond_order": 0, "charge": 0.2}, {"atoms": "Si2–O1", "group": "OH", "length_ang": 1.636, "bond_order": 0.75, "charge": -0.95, "hydrogen_bonds_accepted": 0}, {"atoms": "Si2–O3", "group": "OH", "length_ang": 1.655, "bond_order": 0.7, "charge": -0.92, "hydrogen_bonds_accepted": 0}, {"atoms": "Si2–O4", "group": "O", "length_ang": 1.575, "bond_order": 0.99, "charge": -1.09, "hydrogen_bonds_accepted": 2}, {"atoms": "Si2–F8", "group": "F", "length_ang": 1.64, "bond_order": 0.58, "charge": -0.61, "hydrogen_bonds_accepted": 0}]}], "barrier": {"at_25_C_kJ_per_mol": {"ωB97M-V": 37.4, "PBE0-D3(BJ)": 44.3, "r²SCAN-D4": 35.2, "LC-ωPBE-D3(BJ)": 51.3, "ωB97M-V in C-PCM": 35.0}, "range_over_the_methods_kJ_per_mol": 16.3, "that_range_as_percent_of_ωB97M-V's_barrier": 44, "by_ωB97M-V_it_runs": "from the separate reactants to saddle 1", "its_parts_by_ωB97M-V_kJ_per_mol": {"energy_in_a_vacuum": -130.7, "the_continuum": 86.6, "zero_point_energy": 18.4, "thermal_enthalpy": -6.0, "minus_T_times_entropy": 69.0}, "the_same_rise_by_the_structures'_B3LYP-D4_kJ_per_mol": 51.1}, "rates": [{"celsius": 25, "barrier_by_ωB97M-V_kJ_per_mol": 37.4, "log10_of_the_rate_per_second_with_1_mol_per_L_of_etchant": {"ωB97M-V": 6.2, "PBE0-D3(BJ)": 5.0, "r²SCAN-D4": 6.6, "LC-ωPBE-D3(BJ)": 3.8, "ωB97M-V in C-PCM": 6.7}, "log10_of_the_dilute_rate_constant_from_the_separate_reactants_by_ωB97M-V_L_per_mol_s": 6.2}, {"celsius": 80, "barrier_by_ωB97M-V_kJ_per_mol": 49.6, "log10_of_the_rate_per_second_with_1_mol_per_L_of_etchant": {"ωB97M-V": 5.5, "PBE0-D3(BJ)": 4.5, "r²SCAN-D4": 5.9, "LC-ωPBE-D3(BJ)": 3.5, "ωB97M-V in C-PCM": 5.9}}], "net_reaction": {"about": "That bond's reaction with the neutral reagent, between separate molecules in the continuum with no explicit water, each at 1 mol/L but for water, which is pure. Against eight measured equilibria, ωB97M-V's net reactions are 28 kJ/mol (109%) too favourable for the four in which HF replaces a borate's OH, and 6 (47%) off on average for the rest. Against the NBS tables (Wagman et al., J. Phys. Chem. Ref. Data 11, Suppl. 2, 1982), ωB97M-V in SMD hydrates a lone HF 14 kJ/mol (43%) too weakly, and a water 4 kJ/mol (16%) too strongly, which by itself makes the side with HF too high.", "smiles": "F + O[Si](O)(O)[SiH]([SiH3])[SiH3] >> O[Si](O)(O)F + [SiH3][SiH2][SiH3]", "free_energy_at_25_C_kJ_per_mol": {"ωB97M-V": -154.5, "PBE0-D3(BJ)": -133.4, "r²SCAN-D4": -151.4, "LC-ωPBE-D3(BJ)": -138.5, "CCSD(T)": -152.5, "ωB97M-V in C-PCM": -156.1}, "energy_without_thermal_terms_by_ωB97M-V_kJ_per_mol": -140.6}, "starts_in_the_search": 8863, "series": ["Si(OH)₃ bound to a larger piece of Si or SiGe, in which what changes is the group that leaves", "Si(OH)₃–SiH(SiH₃)₂ with each etchant"], "structures_ang": {"the separate cluster": ["O -1.381 2.218 0.882", "Si -0.405 0.954 1.290", "O -1.230 -0.240 2.071", "O 0.688 1.365 2.454", "Si 0.553 0.209 -0.707", "Si 1.963 -1.601 -0.222", "Si -1.166 -0.459 -2.157", "H -1.867 2.693 1.576", "H -1.973 -0.663 1.614", "H 1.328 2.066 2.258", "H 1.340 1.311 -1.327", "H 3.032 -1.197 0.729", "H 2.603 -2.125 -1.457", "H 1.169 -2.695 0.398", "H -2.000 -1.490 -1.484", "H -2.035 0.695 -2.509", "H -0.618 -1.040 -3.411"], "the reactants' complex": ["O 0.145 -1.729 0.173", "Si 0.330 -0.162 -0.295", "O -0.407 0.854 0.770", "O -0.256 0.065 -1.816", "Si 2.604 0.374 -0.267", "Si 3.518 -0.270 1.793", "Si 2.840 2.691 -0.533", "F -3.816 -1.055 -0.258", "O -2.121 -2.971 -0.530", "O -2.882 0.524 -2.062", "O -2.755 0.076 1.795", "H -0.684 -2.213 -0.105", "H -1.272 0.567 1.179", "H -1.229 0.263 -1.924", "H 3.331 -0.324 -1.366", "H 4.954 0.107 1.901", "H 3.411 -1.741 1.989", "H 2.780 0.400 2.897", "H 4.271 3.096 -0.570", "H 2.196 3.152 -1.793", "H 2.190 3.394 0.604", "H -2.816 -2.251 -0.455", "H -2.107 -3.217 -1.467", "H -3.103 1.430 -1.799", "H -3.291 -0.064 -1.359", "H -2.627 -0.606 2.471", "H -3.203 -0.390 1.028"], "saddle 1": ["O 1.560 -2.190 -0.168", "Si 0.399 -1.165 -0.827", "O -0.970 -1.787 -0.086", "O 0.651 -1.626 -2.408", "Si 1.044 0.961 -0.111", "Si -0.744 2.123 0.857", "Si 1.909 2.227 -1.882", "F -1.014 0.184 -1.855", "O -0.899 -1.676 2.664", "O -3.284 -0.307 -0.824", "O 1.842 -1.834 2.604", "H 1.713 -2.087 0.797", "H -1.827 -1.362 -0.303", "H 0.068 -1.115 -2.990", "H 2.130 0.896 0.918", "H -0.263 3.201 1.769", "H -1.609 2.763 -0.168", "H -1.598 1.214 1.671", "H 2.976 1.480 -2.606", "H 0.853 2.572 -2.870", "H 2.513 3.503 -1.405", "H -0.980 -1.730 1.680", "H -1.230 -0.793 2.887", "H -3.837 -0.786 -1.459", "H -2.487 0.001 -1.345", "H 2.214 -0.947 2.720", "H 0.869 -1.721 2.740"], "intermediate 1": ["O 0.873 -0.926 -0.666", "Si 0.099 0.174 0.469", "O 0.694 1.469 -0.441", "O 1.023 -0.412 1.765", "Si -2.080 -0.640 0.089", "Si -3.388 -0.619 2.032", "Si -3.108 0.803 -1.446", "F -0.655 1.351 1.578", "O 3.790 -0.687 1.475", "O 3.466 -0.837 -1.337", "O 2.663 1.667 -2.379", "H 0.686 -1.856 -0.478", "H 0.442 2.329 -0.074", "H 0.805 0.020 2.605", "H -2.134 -2.012 -0.504", "H -3.745 0.776 2.408", "H -4.662 -1.374 1.868", "H -2.665 -1.223 3.186", "H -2.385 0.812 -2.749", "H -4.527 0.445 -1.728", "H -3.097 2.195 -0.918", "H 2.821 -0.597 1.623", "H 3.856 -0.774 0.502", "H 2.493 -0.911 -1.118", "H 3.682 -1.638 -1.837", "H 3.127 0.824 -2.198", "H 1.928 1.642 -1.724"], "saddle 2": ["O -2.044 -2.378 -1.444", "Si -0.646 -1.466 -1.552", "O -0.715 0.115 -2.024", "O 0.834 -2.108 -1.059", "Si -1.118 -0.755 1.095", "Si -2.935 0.713 1.381", "Si 0.520 0.189 2.505", "F -0.389 -2.010 -3.119", "O 3.030 -0.645 -1.916", "O 2.690 1.680 -0.497", "O 0.035 2.313 -0.621", "H -2.512 -2.328 -0.600", "H -0.557 0.838 -1.372", "H 0.993 -2.037 -0.107", "H -1.575 -1.930 1.942", "H -3.370 0.946 2.793", "H -4.148 0.225 0.658", "H -2.638 2.064 0.820", "H 1.860 -0.445 2.318", "H 0.217 0.077 3.964", "H 0.714 1.643 2.236", "H 0.999 2.114 -0.511", "H 2.946 -0.482 -2.868", "H 3.009 1.493 0.399", "H 2.825 0.836 -0.999", "H -0.280 2.548 0.264", "H 2.257 -1.213 -1.687"], "intermediate 2": ["O -1.812 0.225 1.354", "Si -2.602 -0.441 0.100", "O -1.701 -1.428 -0.812", "O -3.404 0.697 -0.739", "Si 1.428 -0.390 1.620", "Si 1.221 -2.723 1.381", "Si 3.351 -0.209 0.272", "F -3.752 -1.404 0.695", "O 0.171 -0.286 -2.312", "O 0.405 1.943 -0.765", "O -2.165 3.105 -0.684", "H 1.022 -0.742 -2.222", "H -0.981 -1.039 -1.388", "H -3.015 1.608 -0.747", "H 2.106 -0.356 2.978", "H 0.029 -3.284 2.096", "H 2.367 -3.571 1.845", "H 1.022 -3.104 -0.052", "H 3.032 -0.520 -1.157", "H 4.516 -1.093 0.602", "H 3.926 1.174 0.244", "H 0.292 0.566 -1.815", "H -0.817 0.112 1.420", "H -2.363 3.618 0.117", "H -0.476 2.372 -0.689", "H 0.532 1.457 0.079", "H -2.334 3.714 -1.421"], "saddle 3": ["O -1.919 -0.556 0.506", "Si -2.291 -1.295 -0.864", "O -1.850 -0.551 -2.239", "O -3.896 -1.571 -1.067", "Si 0.921 -0.973 1.633", "Si 2.252 -2.191 0.124", "Si 2.227 0.961 1.935", "F -1.563 -2.753 -0.852", "O -1.908 2.120 0.765", "O 0.532 0.621 -2.335", "O 0.083 2.890 -0.918", "H -1.977 1.133 0.658", "H -0.945 -0.129 -2.277", "H -4.395 -1.918 -0.313", "H 1.133 -1.715 2.933", "H 3.686 -2.375 0.503", "H 2.279 -1.508 -1.207", "H 1.719 -3.562 -0.138", "H 2.391 1.703 0.650", "H 3.612 0.723 2.445", "H 1.606 1.929 2.888", "H -2.770 2.467 0.491", "H -0.779 -0.739 0.998", "H 0.845 3.114 -0.362", "H 1.207 0.088 -1.885", "H 0.436 1.446 -1.790", "H -0.638 2.642 -0.282"], "the products' complex": ["O 3.067 0.663 0.403", "Si 2.274 -0.310 -0.645", "O 2.124 -1.749 0.160", "O 0.959 0.252 -1.304", "Si -1.653 -1.854 0.748", "Si -3.150 -0.436 -0.373", "Si -0.438 -0.681 2.376", "F 3.393 -0.632 -1.800", "O 1.898 3.009 1.082", "O -0.092 2.550 -0.682", "O -0.507 -1.090 -3.050", "H 2.656 1.531 0.656", "H 1.542 -2.412 -0.240", "H 0.053 -0.606 -2.373", "H -2.442 -2.922 1.425", "H -2.456 0.755 -0.922", "H -4.190 0.032 0.583", "H -3.830 -1.146 -1.489", "H 0.546 -1.559 3.060", "H -1.392 -0.173 3.400", "H 0.272 0.482 1.793", "H 2.410 3.774 0.777", "H 1.118 2.955 0.467", "H -0.952 2.373 -0.273", "H 0.279 1.640 -0.927", "H -0.749 -2.518 -0.229", "H -0.741 -1.926 -2.623"]}, "run_times": ["search by a learned potential (OrbMol-v2) plus a model of solvation (27 atoms): 734 s on 32 vCPUs (Intel Xeon).", "convergence of saddles, with the descents to their ends, by B3LYP-D4 in C-PCM water, in PySCF, 3 runs (27 atoms): 787 to 1,098 s each on 8 vCPUs (AMD EPYC, Intel Xeon).", "relaxation of the lowest candidates by B3LYP-D4 in C-PCM water, in PySCF, 5 runs (17 to 27 atoms): 206 to 582 s each on 8 vCPUs (AMD EPYC, Intel Xeon).", "vibrations by B3LYP-D4 in C-PCM water, in PySCF, 7 runs (27 atoms): 475 to 944 s each on 32 vCPUs (AMD EPYC, Intel Xeon).", "search by a learned potential (OrbMol-v2) plus a model of solvation, 3 runs (10 to 17 atoms): 46 to 170 s each on 16 vCPUs (AMD EPYC, Intel Xeon).", "vibrations by B3LYP-D4 in C-PCM water, in PySCF (17 atoms): 234 s on 16 vCPUs (AMD EPYC).", "relaxation of the lowest candidates by B3LYP-D4 in C-PCM water, in PySCF, 4 runs (2 to 11 atoms): 12 to 149 s each on 4 vCPUs (AMD EPYC, Intel Xeon).", "vibrations by B3LYP-D4 in C-PCM water, in PySCF, 4 runs (2 to 11 atoms): 7 to 121 s each on 4 vCPUs (AMD EPYC, Intel Xeon).", "search by a learned potential (OrbMol-v2) plus a model of solvation, 2 runs (2 to 8 atoms): 11 to 142 s each on 4 vCPUs (AMD EPYC).", "def2-TZVPD single points in PySCF, in four functionals in SMD water, and in ωB97M-V also in C-PCM and a vacuum, 12 runs (2 to 27 atoms): 11 to 1,196 s each on 4 vCPUs (AMD EPYC, Intel Xeon)."]}